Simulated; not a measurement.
{"formula": "LaB2O4F", "space_group": "Pbca", "property": "elastic stiffness", "method": {"name": "r²SCAN, from the stresses under strains of about 1% with the atoms relaxed, at 0 K", "program": "dft", "known_error": "In our tests of r²SCAN on semiconductors and insulators without moments, the bulk modulus was typically 6% from the measured one (167 crystals), and the shear modulus 4%, mostly too high (57)."}, "notes": ["The constants are the independent ones, in Voigt's notation, with x along a and y in the plane of a and b.", "The first three moduli are a polycrystal's, as Hill's means of Reuss's and Voigt's bounds, and they give the sound speeds and the Debye temperature. The hydrostatic bulk modulus is a single crystal's, in the limit of zero pressure. The minimum conductivity is Cahill's estimate of what vibrations alone would carry in the same solid fully disordered, at high temperature, and isn't the crystal's.", "An elastically stable crystal can still have unstable vibrations.", "The remaining notes are on the crystal's structure and ground state.", "The gap in r²SCAN is typically 20 to 30% too narrow, by our tests."], "caution": "Some of these results are doubtful; see the notes after them.", "values": {"bulk_modulus_GPa": 85.2, "shear_modulus_GPa": 35.7, "young_modulus_GPa": 94.0, "poisson_ratio": 0.32, "elastically_stable": true, "elastic_constants_GPa": {"C11": 124, "C12": 42.4, "C13": 30.8, "C22": 171, "C23": 84.6, "C33": 185, "C44": 64.6, "C55": 13.8, "C66": 23.8}, "density_g_per_cm3": 4.23, "hydrostatic_bulk_modulus_GPa": 81.9, "bulk_modulus_bounds_GPa": [81.9, 88.4], "shear_modulus_bounds_GPa": [29.5, 41.9], "universal_anisotropy_index": 2.2, "bulk_over_shear_modulus": 2.38, "young_moduli_along_x_y_z_GPa": [112, 126, 143], "linear_compressibilities_along_x_y_z_per_TPa": [6.38, 2.73, 3.09], "longitudinal_sound_speed_km_per_s": 5.61, "transverse_sound_speed_km_per_s": 2.91, "mean_sound_speed_km_per_s": 3.25, "debye_temperature_K": 424, "minimum_lattice_thermal_conductivity_W_per_m_K": 1.2}, "structure": {"cell": {"a": 7.324, "b": 8.245, "c": 12.676}, "sites": [["La", "8c", 0.2479, 0.1134, 0.0234], ["B", "8c", 0.1543, 0.66, 0.3274], ["B", "8c", 0.2392, 0.5899, 0.7286], ["O", "8c", 0.0732, 0.6032, 0.4139], ["O", "8c", 0.1907, 0.6729, 0.8202], ["O", "8c", 0.2063, 0.5702, 0.2407], ["O", "8c", 0.2281, 0.6435, 0.6305], ["F", "8c", 0.0689, 0.1342, 0.4505]], "relaxed_in": "r²SCAN", "starting_structure": "a calculated one from the Materials Project"}, "ground_state": {"method": "r²SCAN", "program": "dft", "energy_above_hull_meV_per_atom": 17, "magnetic_order": "none"}, "notes_on_the_results": {"notes": ["The crystal is so anisotropic that its polycrystal's shear modulus, and what follows from that, is only a rough guide."]}, "run_times": {"this_property": ["r²SCAN relaxation in a fixed cell for the elastic constants, 7 runs (64 atoms, 24 k-points): from 21 s (2 steps) to 55 s (6 steps) on 16 vCPUs (AMD EPYC), summing to 5.1 min."]}}